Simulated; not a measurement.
{"formula": "Ba3In2O5Se", "space_group": "P4/mmm", "property": "lattice thermal conductivity", "of": {"temperature_K": 300}, "method": {"name": "the phonons' Boltzmann equation with three-phonon, four-phonon and isotope scattering, and wave-like tunnelling between branches, on forces from r²SCAN", "program": "The DFT code, phono3py 4.13 and FourPhonon 1.3, with our own scripts for the force constants", "known_error": "In our tests near 300 K, some in PBEsol, crystals that were too anharmonic for this method or had imaginary modes came out at 0.3 to 4 times the measured value."}, "notes": ["The crystal is taken as perfectly ordered, and any mixing of its elements on one kind of site, as in a solid solution, would usually lower the conductivity, and greatly if their masses differ widely.", "An element's sites are numbered in the order in which the structure lists them.", "Wavevectors q are in the reciprocal axes of the conventional cell.", "The remaining notes are on the crystal's structure and ground state.", "The gap of an oxide of Zn, Cd, In or tetravalent Sn in r²SCAN is often half the real one."], "caution": "Some of these results are doubtful; see the notes after them.", "structure": {"cell": {"a": 4.224, "c": 11.701}, "sites": [["Ba", "1a", 0, 0, 0], ["Ba", "2g", 0, 0, 0.3453], ["In", "2h", 0.5, 0.5, 0.1772], ["O", "1c", 0.5, 0.5, 0], ["O", "4i", 0, 0.5, 0.2004], ["Se", "1d", 0.5, 0.5, 0.5]], "relaxed_in": "r²SCAN", "starting_structure": "a calculated one, made by putting other elements into a structure from the Materials Project or the Crystallography Open Database and relaxing it with the learned potential PET-OMat"}, "values": {"conductivity_W_per_m_K": null}, "ground_state": {"method": "r²SCAN", "program": "dft", "energy_above_hull_meV_per_atom": 0, "magnetic_order": "none"}, "notes_on_the_results": {"notes": ["The conductivity isn't settled, since at 300 K the calculated widths of its phonons are on average 16.8% of their frequencies, counting none as over 100%, and we trust this perturbation theory only up to 8%. Without four-phonon scattering, whose calculated rates are unsure once they are so high, the mean width would be 8.3%. The fitted force constants give no imaginary phonon.", "The solution itself came to 1.11 W/(m K), as a mean over directions. That and the figures below may be far off, and count as no values. In our tests, crystals that were too anharmonic mostly came out at 0.4 to 0.9 times their measured conductivities, but CuI at 4 times. The force constants were fitted to the forces in 80 randomly displaced supercells, with Born charges found by perturbation theory with r²SCAN.", "By direction, the solution came to 1.31 W/(m K) in the plane of a and b, and 0.70 along c.", "The heat capacity is 1.93 MJ/(m³ K). In displacements as large as classical thermal motion's, the cubic forces are 17% of the harmonic ones. The strongest bonds set that figure, which says little of a loosely held atom. Over all the modes, most of which carry little heat, the phonons' widths are on average 16.8% of their frequencies, and would be 8.3% without four-phonon scattering. Four-phonon collisions make 22% of the scattering of those that carry the heat.", "Half of the heat is carried by phonons below 126 cm⁻¹, and nine tenths below 497, in a spectrum that reaches 721 and whose widest gap runs from 648 to 691. Half is carried by free paths of over 1.3 nm, in modes that hold 6.8% of the heat capacity. Half is carried by phonons that are faster than 2.3 km/s, and half by those that live longer than 0.56 ps. These medians follow whichever modes still carry the heat, so more scattering can raise them.", "By frequency, in steps of 100 cm⁻¹ from zero, the shares of the heat are 46, 20, 9, 5, 10 and 8%, with 1% above 600. By branch, counted from the lowest at each wavevector, the first 6 carry 9, 12, 11, 2, 1 and 3%, and the other 27 together 62%.", "These are the 8 modes with the largest shares of the heat on this mesh of 845 wavevectors, each with its number of equivalent wavevectors, its frequency, speed and lifetime, and their joint share: branch 3 at q = (0, 0, 1/5), ×2, 22 cm⁻¹, 3.7 km/s, 26 ps, 4.1%; branch 3 at q = (1/13, 0, 1/5), ×8, 35 cm⁻¹, 3.8 km/s, 4.5 ps, 2.8%; branch 2 at q = (1/13, 0, 1/5), ×8, 22 cm⁻¹, 2.7 km/s, 7.4 ps, 2.2%; branch 2 at q = (1/13, 0, 0), ×4, 19 cm⁻¹, 3.0 km/s, 9.3 ps, 2.1%; branch 1 at q = (1/13, 0, 0), ×4, 13 cm⁻¹, 2.0 km/s, 19 ps, 2.1%; branch 3 at q = (1/13, 0, 0), ×4, 29 cm⁻¹, 4.6 km/s, 3.5 ps, 1.9%; branch 2 at q = (1/13, 1/13, 0), ×4, 19 cm⁻¹, 2.0 km/s, 17 ps, 1.5%; branch 1 at q = (1/13, 0, 1/5), ×8, 19 cm⁻¹, 2.1 km/s, 6.2 ps, 1.1%. The modes nearest Γ also stand for the longer waves that the mesh misses, so their shares, and those of the lowest frequencies, depend on the mesh. The four-phonon rates are sampled at random, so the lifetime and share of a mode that is scattered mostly that way can be far off.", "It would be 30% higher without four-phonon scattering, the same with one isotope of each element, and the same by relaxation times, which treat every collision as resisting the flow. Tunnelling between modes gives 36% of it, or 0.40 W/(m K), which is left out of the shares of the heat above. Our own correction for the longest sound waves, which phono3py's mesh samples poorly, gives 5% of the conductivity. In grains of 100 nm, whose walls scatter every phonon, it is 1.06 W/(m K), or 95% as much. That includes 0.40 W/(m K) of tunnelling, which was calculated again with the walls' scattering added to the modes' widths. Of the heat in those grains, tunnelling aside, half is carried below 145 cm⁻¹ and nine tenths below 499, and the lowest three branches carry 26%. With tunnelling, the conductivity within such a grain is 1.27 W/(m K) along a, 1.27 along b and 0.63 along c. Tunnelling isn't calculated again for the mean values without four-phonon scattering and with one isotope of each element, but is held at 0.40 W/(m K).", "By the fitted force constants, the lowest optical mode at Γ is 51 cm⁻¹, moving the atoms mostly along c, with 57% of its kinetic energy on Se and 36% on Ba (35% on Ba1); and the lowest mode of the waves that double the cell, at M, is 21 cm⁻¹, with 89% of its kinetic energy on O (56% on O1 and 34% on O2). Under 40 cm⁻¹ the fit can be off by tens of cm⁻¹, and can hide a weak instability. A mode can be low because its atoms are heavy, so these shares needn't show which atom is held most loosely.", "At 300 K its phonons are strongly damped. Heat then also shifts their frequencies, which is left out, and can change the value by a third or more.", "A separate calculation of its harmonic spectrum, by frozen waves, found no imaginary mode at its own wavevectors."]}, "run_times": {"this_property": ["Drawing of randomly displaced supercells: 1 s on 4 vCPUs (AMD EPYC).", "r²SCAN single point, 14 runs: from 9 s (44 atoms, 8 k-points) to 33 s (55 atoms, 18 k-points) on 16 vCPUs (AMD EPYC), summing to 3.9 min.", "r²SCAN single point, 2 runs (33 atoms, 12 k-points): 29 to 30 s each on 4 vCPUs (AMD EPYC).", "r²SCAN single point, 56 runs: from 8 s (44 atoms, 8 k-points) to 18 s (55 atoms, 12 k-points) on 16 vCPUs (AMD EPYC), summing to 12 min.", "r²SCAN single point, 12 runs (33 atoms, 12 k-points): 20 to 25 s each on 4 vCPUs (AMD EPYC), summing to 4.5 min.", "r²SCAN DFPT permittivity and Born charges with their ground state (11 atoms, 128 k-points, 432-point k-mesh for the density and further k-points of its own for the field's response): 72 s on 16 vCPUs (AMD EPYC).", "phono3py and FourPhonon, phonon Boltzmann transport with three-phonon scattering and randomly sampled four-phonon processes, after a fit of force constants to given forces (11 atoms, 845 three-phonon q-points): 4.0 min on 16 vCPUs (AMD EPYC).", "Together these used 5.9 vCPU-hours."]}}